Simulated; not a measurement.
{"fragment": "H2O2", "formula": "H2O2", "covered_by": "PF3*, 4 in the cell, or 3.6 a nm²", "face": "Mo(110)", "about": "Part of a network of reactions for the thermal atomic layer deposition of Mo on itself. The slab was cut from the crystal at rev-vdW-DF2's lattice (a = 3.149 Å), and is 6.7 Å thick, with its lowest 50% of atoms held. In rev-vdW-DF2's tests of this slab with Cl, CO and an adatom, a finer k-mesh than the energies' moved an energy of adsorption by up to 0.03 eV (1.5%), a wider cell (where the site was the same) by 0.02 eV (0.8%), and more held layers by 0.02 eV (0.9%), where the percentages are of those energies' mean size. ", "method": "Plane-wave PAW DFT in our DFT code. rev-vdW-DF2 made the structures and vibrations, from starts that learned potentials proposed, and r²SCAN+rVV10, optB88-vdW and RPBE are single points on those structures. optB88-vdW is close kin to rev-vdW-DF2, so their agreement shows little. RPBE has no dispersion, so it binds large fragments too weakly, to the slab and to each other. A star marks what is adsorbed. Energies are electronic, with no zero-point energy unless they say so. PET-MAD ran with D3 dispersion. The slab is Mo64, with its lowest 32 atoms held, in a cell of 1.12 nm² by 22.5 Å, with a dipole correction. Its k-mesh is 2×2 shifted for structures and 3×3 for energies, which are extrapolated from a Gaussian smearing of 0.2 eV. Each energy had a search for lower electronic states. rev-vdW-DF2's also tested for a magnet, and the other methods have spin only where it found one. In a bond or a structure the slab's atoms are marked (s) and the layer's (l), and z is from the slab's highest atom under the layer alone. Atoms count as bonded within 1.22 times the sum of their covalent radii plus 0.1 Å, and hollows of different stacking aren't told apart. The layer's copies are spectators, and whatever the equation names is added to them. Every structure has that same count, which stay whole on the slab but are arranged anew, and its energy is taken against the layer alone, as its own search arranged it, which needn't be the lowest way. What is added can squeeze the spectators into the rest of a small cell, which can cost more than on a wide face at this coverage. Only a metal atom that is added, bare or in a complex, may bond to spectators, and not if one of its ligands is their like. Any other bond to one counts as another species, and so as another step. Whether such a layer would form, or last at a process's temperature, isn't tested here.", "the_layer_alone_in_rev-vdW-DF2": {"copies_by_their_bonds": {"P to 2 Mo": 4}}, "known_errors": ["Against 9 binding energies of H, O and small molecules on Ru, Rh and Ir, derived from measurements, the mean absolute error was 0.33 eV (29% of the mean size) in rev-vdW-DF2, 0.49 (43%) in r²SCAN+rVV10, 0.33 (29%) in optB88-vdW and 0.29 (25%) in RPBE. In rev-vdW-DF2, all of them were too strong. RPBE's error is mostly that of NH₃ and two alkanes, which it binds too weakly or not at all. In rev-vdW-DF2, 7 differences between them of over 0.2 eV (0.61 on average) were 25% off, and 100% had the right sign. So rev-vdW-DF2 missed our pass mark (0.2 eV and 25%, with differences under 50% off and 85% right in sign). Trends between faces are barely tested. No measured case had a halogen, a precursor or a large ligand, or was on Mo or a compound.", "That check is of clean faces. Among spectators only two values were checked, water's binding among O on Ru and CO's barrier to burning among O on Rh (with 0.44 of a layer, against the measured 0.5), and the mean absolute error was 0.18 eV (20% of the mean size) in rev-vdW-DF2, 0.33 (37%) in r²SCAN+rVV10, 0.18 (21%) in optB88-vdW and 0.27 (30%) in RPBE. These are too few for a pass.", "A lower arrangement may exist. A fragment that is no step's reactant has seldom had such a start.", "Of 161 random states and tops on covered faces, a search twice as long from another seed found one lower by over 0.1 eV for 29 (18%), by 1.12 eV at most, and only a higher one for 25. It found one for 1 of the 2 that had none.", "In 14 random cases with no spin in the narrower cells, VASP's r²SCAN+rVV10 gave the saddles' heights over their two ends within 0.008 eV of this program's on average (1.0% of their mean size), and 0.04 eV at worst."], "search": "The learned potential PET-MAD relaxed 72 starts, and then 48 changes to the lowest. Some were set aside, as it broke up (51 starts). Another learned potential relaxed the lowest again. DFT relaxed 5 of the proposed structures.", "outcome": "No minimum was found in which it and the layer both stay whole, with no bond between them that would count as another species. In rev-vdW-DF2 the lowest of the starts that broke gave 2 OH*.", "run_times": ["a search for a fragment's layers with the learned potential PET-MAD (100 atoms): 1,724 s on 16 vCPUs (AMD EPYC).", "anneals by molecular dynamics, and relaxations with a learned potential, and not DFT (80 atoms): 136 s on one shared H100.", "relaxations with a learned potential, and not DFT, 2 runs (80 to 84 atoms): 2 to 8 s each on one shared H100.", "rev-vdW-DF2 relaxation of a slab in our DFT code, 9 runs (80 to 84 atoms): 126 to 476 s each on 16 vCPUs (AMD EPYC, Intel Xeon).", "rev-vdW-DF2 single point on a slab in our DFT code, with a search for lower electronic states, 2 runs (80 atoms): 33 to 265 s each on 16 vCPUs (AMD EPYC).", "a search for a fragment's poses with the learned potential PET-MAD (68 atoms): 184 s on 16 vCPUs (AMD EPYC).", "a search for a fragment's poses among spectators with the learned potential PET-MAD (84 atoms): 701 s on 16 vCPUs (Intel Xeon).", "r²SCAN+rVV10 single point on a slab in our DFT code, with a search for lower electronic states (80 atoms): 118 s on 16 vCPUs (AMD EPYC).", "optB88-vdW single point on a slab in our DFT code, with a search for lower electronic states (80 atoms): 39 s on 16 vCPUs (AMD EPYC).", "RPBE single point on a slab in our DFT code, with a search for lower electronic states (80 atoms): 34 s on 16 vCPUs (AMD EPYC)."]}